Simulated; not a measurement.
{"formula": "K3Sr(BO3)2", "space_group": "P-3m1", "property": "electric field gradients and quadrupole couplings", "method": {"name": "r²SCAN", "program": "dft", "known_error": "In our tests on 74 crystals, none a known magnet or with a U, 83 quadrupole couplings lay typically 10% from the measured ones, but small ones can be far off, and in four salts with nearly degenerate d orbitals Fe's Mössbauer splittings were mostly 1.6 to 3 times too large."}, "notes": ["The gradients are for atoms at rest. Vzz is the tensor's principal value of largest size. A coupling is the size of eQVzz/h, for the isotope's tabulated quadrupole moment Q (Stone, IAEA, INDC(NDS)-0833, 2021). A site's number counts its element's sites in the structure's order.", "The gradients are those of the magnetic state, whose order, uneven filling of the orbitals or slight distortion can give a site a gradient or an asymmetry that the structure's symmetry forbids. Where it makes a site's atoms differ, the largest is given. An NQR line leaves out the hyperfine field of that order, which would split it.", "The remaining notes are on the crystal's structure and ground state.", "r²SCAN can give a metal moments that are too large, or that the real one lacks, and can choose the wrong order."], "caution": "The crystal's structure or ground state is in some doubt; see the notes after the results.", "structure": {"cell": {"a": 5.72, "c": 6.889}, "sites": [["K", "1a", 0, 0, 0], ["K", "2d", "1/3", "2/3", 0.2455], ["Sr", "1b", 0, 0, 0.5], ["B", "2d", "1/3", "2/3", 0.7271], ["O", "6i", 0.1949, 0.8051, 0.727]], "relaxed_in": "r²SCAN", "starting_structure": "a calculated one from the Alexandria database"}, "values": {"sites": {"K1": {"Vzz_1e21_V_per_m2": -2.02, "asymmetry": 0.0, "isotope": "39K", "quadrupole_coupling_size_MHz": 2.95, "highest_NQR_line_MHz": 1.47}, "K2": {"Vzz_1e21_V_per_m2": 4.48, "asymmetry": 0.0, "isotope": "39K", "quadrupole_coupling_size_MHz": 6.54, "highest_NQR_line_MHz": 3.27}, "Sr": {"Vzz_1e21_V_per_m2": -2.34, "asymmetry": 0.0, "isotope": "87Sr", "quadrupole_coupling_size_MHz": 17.3, "highest_NQR_line_MHz": 2.88}, "B": {"Vzz_1e21_V_per_m2": 2.69, "asymmetry": 0.0, "Vzz_axis": "along c", "isotope": "11B", "quadrupole_coupling_size_MHz": 2.64, "highest_NQR_line_MHz": 1.32}, "O": {"Vzz_1e21_V_per_m2": 2.09, "asymmetry": 0.75, "isotope": "17O", "quadrupole_coupling_size_MHz": 1.29, "highest_NQR_line_MHz": 0.357}}}, "ground_state": {"method": "r²SCAN", "program": "dft", "energy_above_hull_meV_per_atom": 37, "magnetic_order": "ferromagnetic", "kind_of_order_is_decided_in_this_method": false}, "notes_on_the_results": {"notes": ["By Löwdin's projections, B's p orbital along the axis of Vzz holds 0.59 electrons, and the two across it 0.64 each on average. These counts move charge from anions to cations, so they compare only between sites with like neighbours, and to about 0.03 electron. In our tests an imbalance of under 0.2 electron followed the gradient poorly.", "At K1, K2, Sr and O, a coarser mesh of k-points may change the gradient by up to a quarter, or by 0.04 × 10²¹ V/m² where it is small.", "The remaining notes are on the crystal's structure and ground state.", "The magnetic order is undecided, since a rougher run with opposed spins, which are slight within the atomic spheres, ended near or below parallel spins and wasn't followed up.", "The ground state's Fermi level lies about 0.4 eV below a gap of about 3.4 eV, with 1 hole between them for every 12 atoms. The crystal's carriers and moments are those of holes in its anions' p bands. A functional without exact exchange spreads such holes too far, and so can a hybrid on the same symmetric structure. A real crystal would probably trap them, on single anions or in bonds between two, and not be a magnetic metal."]}, "run_times": {"this_property": ["r²SCAN single point with electric field gradients, 2 runs (12 atoms, spin-polarised): 35 s (525 k-points) and 62 s (1,152 k-points) on 16 vCPUs (Intel Xeon).", "r²SCAN single point (12 atoms, 525 k-points, spin-polarised): 31 s on 16 vCPUs (Intel Xeon).", "Together these used 34 vCPU-minutes."]}}